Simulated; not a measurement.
{"formula": "Ti5Re24", "space_group": "I-43m", "property": "optical response and colour of a metal", "method": {"name": "r²SCAN", "program": "dft", "known_error": "In our tests on 21 metals, its reflectance near 633 nm missed the measured one by 4 percentage points in the median, but by 19 to 28 in copper, TiN and AuAl₂, and in an earlier test by 38 in VN."}, "notes": ["The spectrum is that of independent particles, without local fields or spin–orbit coupling. The free electrons' damping isn't calculated, but taken as 0.1 eV. The transitions between bands are smeared by 0.1 eV, and their lifetimes, which would smooth peaks and dips, are left out.", "A reflectance is a flat surface's at normal incidence, and the colour is that of its mirror reflection in daylight. They and ε are means over polarisations. The film is free-standing and has that mean ε, and the sunlight is AM1.5G. The sphere is far smaller than the wavelength, and a value for a range is a mean over photon energy.", "The lowest plasmon is taken as the first energy at which ε₁ rises through zero with an ε₂ under 2, or under 5 if that zero is sharp."], "structure": {"cell": {"a": 9.596}, "sites": [["Ti", "2a", 0, 0, 0], ["Ti", "8c", 0.1839, 0.1839, 0.1839], ["Re", "24g", 0.0913, 0.0913, 0.7157], ["Re", "24g", 0.1408, 0.1408, 0.4589]], "relaxed_in": "r²SCAN", "starting_structure": "a measured one from the Crystallography Open Database"}, "values": {"unscreened_plasma_energy_of_free_electrons_eV": 1.69, "lowest_plasmon_eV": null, "interband_onset_eV": null, "reflectance_percent": {"450 nm": 57, "550 nm": 62, "633 nm": 62, "650 nm": 62}, "permittivity_at_633_nm": {"ε1": 8.6, "ε2": 42}, "interband_ε2": {"0.5 eV": 77, "0.75 eV": 53, "1 eV": 54, "1.25 eV": 44, "1.5 eV": 40, "2 eV": 41, "3 eV": 27, "5 eV": 18}, "colour_CIELAB": {"L*": 83, "a*": 0, "b*": 4, "C*": 4}, "sunlight_absorbed_by_an_opaque_piece_percent": 38, "daylight_through_a_10_nm_film_percent": 11, "absorption_of_a_small_sphere_in_water_um2_per_um3": {"400 to 700 nm": 7.9, "700 to 1350 nm": 2.7}, "mean_interband_ε2_from_800_to_2500_nm": 51}, "ground_state": {"method": "r²SCAN", "program": "dft", "energy_above_hull_meV_per_atom": 0, "magnetic_order": "none"}, "notes_on_the_results": {"notes": ["The mean ε₁ first rises through zero at 0.41 eV, but with an ε₂ of 94 that is too damped to count as a plasmon. The mean ε has no plasmon up to 24 eV.", "The mean ε₂ of the transitions between bands is already over 1 at 0.3 eV, the lowest energy that is looked at, so no onset is given.", "The absorption of a small sphere of it in water has no strong, clear peak between 0.5 and 5 eV, but rises to 29 μm² per μm³ by 5 eV. The sphere's plasmon needs ε₁ near −3.5 and a small ε₂."]}, "run_times": {"this_property": ["r²SCAN single point with independent-particle optics (29 atoms, 6×6×6 k-mesh, 492 bands, k·p interpolation between the k-points): 1.8 min on 16 vCPUs (AMD EPYC)."]}}